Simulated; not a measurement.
{"material": "AlN with Sr on 4.17% of the cation sites and Hf on 4.17% of the cation sites, stress-free", "wanted": "its permittivity, stiffness and piezoelectric constants", "series": ["AlN with 2 X on cation sites and 2 Hf on cation sites, in a cell of 48 formula units, stress-free: the element X changes", "AlN with 2 Sr on cation sites and 2 X on cation sites, in a cell of 48 formula units, stress-free: the element X changes", "AlN with n Sr on cation sites and n Hf on cation sites, in a cell of 48 formula units, stress-free: the number n changes"], "method": "Plane-wave PAW DFT in our DFT code, at 0 K, in a neutral periodic cell of 48 formula units, Al44Sr2Hf2N48, with a smooth cutoff centred at 570 eV (510 in HSE06). Structures were searched with the learned potential PET-MAD, and relaxed on the forces of r²SCAN+rVV10. The cations are in one fixed quasi-random arrangement. The cell's a and c are relaxed, and it keeps its hexagonal shape. Values in r²SCAN, PBEsol, LDA and HSE06 are each relaxed again in that functional, on its own lattice. Gaps are between the last filled and the first empty level on four k-points that include Γ, after a search for lower electronic states. Optical permittivities and Born charges are by perturbation theory, on k-points that our DFT code refines. The ions' harmonic response, the stiffness and the Berry phases are by finite differences on the k-point (¼, ¼, ¼), and in HSE06 on those four points.", "definitions": "Permittivities are relative and at fixed strain, stiffnesses are at fixed field, and piezoelectric constants are the proper ones. All are those of one domain, with no part from moving walls, hopping defects or a change of phase. Axis 3 is c, from a cation to the anion that it bonds along c, and the tensors are averaged about it. d33f = e33/C33 and e31f = e31 − e33·C13/C33 are a clamped film's, kt² = e33²/(e33² + ε₀·ε33·C33), and the sound speed is the longitudinal one at open circuit. The effective polar frequency is that at which one vibration with all the Born charges' strength would give the ions' part of the permittivity. The shifts are means along axis 3, for a field or a strain along it, and linearity is tested only there. Coordinations are Hoppe's effective ones.", "known_errors": ["Mean errors of r²SCAN+rVV10 against measurements at room temperature, with marks that were set beforehand: undoped wurtzites' stiffness, 5% on 15 values (mark 10%); undoped wurtzites' piezoelectric constants, 17% on 6 values (mark 20%); undoped wurtzites' static permittivity, 8% on 5 values (mark 15%); AlScN's stiffness, 5% on 14 values (mark 10%) and 8% on 6 changes with doping (mark 50%); AlScN's piezoelectric constants e, 10% on 11 values (mark 20%) and 22% on 2 changes with doping (mark 50%); AlScN's piezoelectric constants d, 13% on 7 values (mark 30%); d33 in wurtzite alloys other than AlScN, 57% on 4 values (mark 30%), which misses; their gain in d33, 37% on 6 changes with doping (mark 50%); AlN alloys' coupling, 36% on 7 values (mark 30%) and 65% on 2 changes with doping (mark 50%), which misses; AlN alloys' sound speed, 6% on 5 values (mark 7%) and 20% on 3 changes with doping (mark 50%); AlN alloys' static permittivity, 19% on 8 values (mark 20%); wurtzites' optical permittivity, 12% on 11 values (mark 10%) and 37% on 5 changes with doping (mark 50%), which misses.", "For AlN and its alloys alone, the sizes were off by these amounts: static permittivity −35 to +15% (9 values); constants e −13 to +24% (14 values); constants d −22 to +28% (9 values); coupling −4 to +94% (7 values); stiffness −16 to +14% (19 values); optical permittivity −6 to −3% (3 values).", "Most alloys' measured values are films' or resonators', and laboratories differ by up to about half, so that error may not all be the method's. Strained films, GaN's piezoelectric constants and hosts other than AlN, GaN and ZnO weren't checked against measurements.", "Against denser k-meshes, in three alloys, the semilocal permittivities, stiffnesses and e33 moved by 0.2% at most, and the shears' e by under 2%.", "In 8 polar cells VASP, along our DFT code's patterns of shifts, differed on average by 12.6% in the ions' part of ε33, 1.2% in e33 and 0.3% in C33.", "In 12 nitride alloys, the standard deviation between two or three quasi-random arrangements was 0 to 8% in e33, 1 to 12% in d33f and 0 to 5% in ε33."], "phases": {"wurtzite": {"static_permittivity_33": {"r²SCAN+rVV10": 10.87, "r²SCAN": 10.92, "PBEsol": 11.51, "LDA": 11.24, "HSE06": 10.83}, "static_permittivity_11": {"r²SCAN+rVV10": 8.39, "r²SCAN": 8.41, "PBEsol": 8.93, "LDA": 8.74, "HSE06": 8.32}, "optical_permittivity_33": {"r²SCAN+rVV10": 4.64, "r²SCAN": 4.62, "PBEsol": 5.07, "LDA": 4.97, "HSE06": 4.53}, "optical_permittivity_11": {"r²SCAN+rVV10": 4.45, "r²SCAN": 4.43, "PBEsol": 4.84, "LDA": 4.76, "HSE06": 4.34}, "e33_C_per_m2": {"r²SCAN+rVV10": 1.7, "r²SCAN": 1.65, "PBEsol": 1.77, "LDA": 1.84, "HSE06": 1.72}, "e31_C_per_m2": {"r²SCAN+rVV10": -0.59, "r²SCAN": -0.56, "PBEsol": -0.62, "LDA": -0.64, "HSE06": -0.59}, "e15_C_per_m2": {"r²SCAN+rVV10": -0.35, "r²SCAN": -0.34, "PBEsol": -0.37, "LDA": -0.4, "HSE06": -0.35}, "d33_pm_per_V": {"r²SCAN+rVV10": 7.1, "r²SCAN": 6.9, "PBEsol": 8.3, "LDA": 8.3, "HSE06": 7.3}, "d31_pm_per_V": {"r²SCAN+rVV10": -2.8, "r²SCAN": -2.7, "PBEsol": -3.3, "LDA": -3.3, "HSE06": -2.9}, "d15_pm_per_V": {"r²SCAN+rVV10": -3.3, "r²SCAN": -3.1, "PBEsol": -3.8, "LDA": -3.9, "HSE06": -3.3}, "d33f_pm_per_V": {"r²SCAN+rVV10": 5.16, "r²SCAN": 5.04, "PBEsol": 5.84, "LDA": 5.8, "HSE06": 5.27}, "e31f_C_per_m2": {"r²SCAN+rVV10": -1.17, "r²SCAN": -1.13, "PBEsol": -1.28, "LDA": -1.33, "HSE06": -1.2}, "thickness_coupling_kt2_percent": {"r²SCAN+rVV10": 8.3, "r²SCAN": 7.9, "PBEsol": 9.2, "LDA": 9.7, "HSE06": 8.6}, "C33_GPa": {"r²SCAN+rVV10": 329, "r²SCAN": 328, "PBEsol": 303, "LDA": 317, "HSE06": 326}, "C11_GPa": {"r²SCAN+rVV10": 357, "r²SCAN": 356, "PBEsol": 332, "LDA": 347, "HSE06": 356}, "C12_GPa": {"r²SCAN+rVV10": 139, "r²SCAN": 136, "PBEsol": 134, "LDA": 142, "HSE06": 139}, "C13_GPa": {"r²SCAN+rVV10": 114, "r²SCAN": 111, "PBEsol": 112, "LDA": 119, "HSE06": 115}, "C44_GPa": {"r²SCAN+rVV10": 107, "r²SCAN": 108, "PBEsol": 98, "LDA": 102, "HSE06": 108}, "sound_speed_along_c_km_per_s": {"r²SCAN+rVV10": 9.71, "r²SCAN": 9.7, "PBEsol": 9.39, "LDA": 9.52, "HSE06": 9.68}, "gap_eV": {"r²SCAN+rVV10": 3.75, "r²SCAN": 3.76, "PBEsol": 3.09, "LDA": 3.31, "HSE06": 4.52}, "lattice_constants_A": {"r²SCAN+rVV10": [3.161, 5.023], "r²SCAN": [3.165, 5.031], "PBEsol": [3.169, 5.029], "LDA": [3.144, 4.989], "HSE06": [3.162, 5.018]}, "what_explains_them_in_r²SCAN+rVV10": {"c_over_a": 1.589, "mean_u": 0.3841, "least_and_most_buckling_of_a_column_A": [0.29, 0.67], "volume_per_cation_site_A3": 21.73, "density_g_per_cm3": 3.808, "by_element": {"Al": {"coordination": 4.0, "bond_A": 1.899, "bader_charge_e": 2.5, "born_charge_11_33_e": [2.56, 2.71], "shift_against_N_pm_per_MV_per_cm": 0.27, "shift_against_N_pm_per_percent_of_strain": 0.93}, "Sr": {"coordination": 4.0, "bond_A": 2.352, "bader_charge_e": 1.4, "born_charge_11_33_e": [2.33, 2.31], "shift_against_N_pm_per_MV_per_cm": -0.01, "shift_against_N_pm_per_percent_of_strain": 2.01}, "Hf": {"coordination": 4.0, "bond_A": 2.04, "bader_charge_e": 2.35, "born_charge_11_33_e": [3.52, 4.04], "shift_against_N_pm_per_MV_per_cm": 0.35, "shift_against_N_pm_per_percent_of_strain": 2.33}, "N": {"coordination": 3.8, "bond_A": 1.904, "bader_charge_e": -2.44, "born_charge_11_33_e": [-2.59, -2.75]}}, "largest_shear_stress_that_the_held_shape_leaves_GPa": 0.8, "effective_polar_frequency_11_33_per_cm": [638, 540], "ions'_part_of_the_permittivity_33": {"linear": 6.23, "between fields of ±1 MV/cm": 6.22}, "with_the_ions_clamped": {"e33_C_per_m2": -0.46, "C33_GPa": 439}, "ions'_part_of_e33_C_per_m2": {"linear": 2.15, "between strains of ±0.5%": 2.15}}}}, "changes": {"from": "AlN, stress-free", "the wurtzite phase's static permittivity along c": {"r²SCAN+rVV10": 1.72, "r²SCAN": 1.75, "PBEsol": 1.72, "LDA": 1.71, "HSE06": 1.68, "methods_agree_on_the_sign": "yes"}, "the wurtzite phase's e33, in C/m²": {"r²SCAN+rVV10": 0.19, "r²SCAN": 0.19, "PBEsol": 0.18, "LDA": 0.2, "HSE06": 0.19, "methods_agree_on_the_sign": "yes"}, "the wurtzite phase's d33 with its plane clamped, in pm/V": {"r²SCAN+rVV10": 1.24, "r²SCAN": 1.23, "PBEsol": 1.36, "LDA": 1.37, "HSE06": 1.25, "methods_agree_on_the_sign": "yes"}, "the wurtzite phase's thickness coupling kt², in %": {"r²SCAN+rVV10": 1.5, "r²SCAN": 1.5, "PBEsol": 1.6, "LDA": 1.8, "HSE06": 1.5, "methods_agree_on_the_sign": "yes"}, "the wurtzite phase's C33, in GPa": {"r²SCAN+rVV10": -55, "r²SCAN": -56, "PBEsol": -51, "LDA": -54, "HSE06": -55, "methods_agree_on_the_sign": "yes"}}, "r²SCAN+rVV10_structure_of_the_wurtzite_phase": {"cell_A": [[9.482, 0.0, 0.0], [0.0, 10.949, 0.0], [0.0, 0.0, 10.046]], "fractional_positions": {"Al": "0.9981 0.0025 0.0012; 0.1648 0.2517 0.9977; 0.0005 0.1671 0.2495; 0.1561 0.4137 0.2473; 0.9975 0.9980 0.4992; 0.1603 0.2542 0.4989; 0.9993 0.1670 0.7487; 0.1607 0.4185 0.7500; 0.9985 0.5003 0.9983; 0.1638 0.7485 0.0004; 0.0039 0.6661 0.2518; 0.1611 0.9166 0.2457; 0.9907 0.4996 0.5046; 0.1579 0.7530 0.5009; 0.9999 0.6654 0.7499; 0.1603 0.9154 0.7614; 0.3321 0.9999 0.9923; 0.5023 0.2461 0.0116; 0.3296 0.1734 0.2450; 0.5051 0.4106 0.2348; 0.5049 0.2479 0.4912; 0.3323 0.1598 0.7578; 0.3295 0.5022 0.0153; 0.4971 0.7491 0.9941; 0.3270 0.6756 0.2493; 0.5021 0.9203 0.2430; 0.5068 0.7522 0.5052; 0.3256 0.6714 0.7482; 0.5019 0.9148 0.7608; 0.6697 0.0005 0.9995; 0.8328 0.2487 0.9982; 0.6712 0.1627 0.2508; 0.8391 0.4113 0.2526; 0.6737 0.9947 0.4984; 0.8333 0.2465 0.5001; 0.6650 0.1567 0.7446; 0.8367 0.4162 0.7506; 0.6719 0.4992 0.0069; 0.8382 0.7536 0.9953; 0.8385 0.9226 0.2519; 0.6795 0.4982 0.5034; 0.8383 0.7529 0.5055; 0.6738 0.6689 0.7505; 0.8366 0.9178 0.7502", "Sr": "0.3386 0.0076 0.5022; 0.4965 0.4093 0.7585", "Hf": "0.3293 0.4985 0.4778; 0.6676 0.6734 0.2492", "N": "0.9988 0.0049 0.1885; 0.1612 0.2524 0.1848; 0.9997 0.1644 0.4412; 0.1418 0.4149 0.4344; 0.0010 0.0017 0.6915; 0.1676 0.2504 0.6923; 0.9997 0.1676 0.9385; 0.1684 0.4193 0.9425; 0.9971 0.5017 0.1880; 0.1637 0.7487 0.1881; 0.9963 0.6621 0.4426; 0.1380 0.9041 0.4280; 0.9985 0.4990 0.6938; 0.1612 0.7545 0.6921; 0.9994 0.6654 0.9397; 0.1598 0.9140 0.9511; 0.3313 0.0026 0.1938; 0.5055 0.2418 0.1965; 0.3286 0.2101 0.4236; 0.5211 0.4154 0.4388; 0.3295 0.9921 0.7385; 0.4958 0.2106 0.6723; 0.3345 0.1724 0.9476; 0.4991 0.4182 0.9959; 0.3278 0.5027 0.2119; 0.4869 0.7535 0.1815; 0.3339 0.6836 0.4380; 0.5346 0.8992 0.4236; 0.3016 0.5161 0.6749; 0.5001 0.7486 0.6960; 0.3310 0.6642 0.9406; 0.5052 0.9150 0.9491; 0.6720 0.9996 0.1871; 0.8345 0.2485 0.1894; 0.6716 0.1607 0.4387; 0.8357 0.4112 0.4404; 0.6687 0.9911 0.6908; 0.8307 0.2485 0.6910; 0.6652 0.1671 0.9379; 0.8329 0.4151 0.9416; 0.6766 0.4956 0.1961; 0.8469 0.7581 0.1869; 0.6723 0.6647 0.4511; 0.8364 0.9151 0.4412; 0.6950 0.5132 0.6855; 0.8380 0.7538 0.6945; 0.6689 0.6663 0.9471; 0.8347 0.9185 0.9396"}}, "run_times": ["one phase's search with PET-MAD, and its r²SCAN+rVV10 relaxations in our DFT code, 2 runs (96 atoms): 145 to 205 s each on 8 vCPUs (AMD EPYC, Intel Xeon).", "r²SCAN+rVV10 relaxations and responses to fields and strains, for 1 phase, in our DFT code (96 atoms): 1,260 s on 16 vCPUs (Intel Xeon).", "the phases relaxed again in r²SCAN, in our DFT code, with steps from PET-MAD (96 atoms): 51 s on 8 vCPUs (Intel Xeon).", "r²SCAN relaxations and responses to fields and strains, for 1 phase, in our DFT code (96 atoms): 551 s on 16 vCPUs (Intel Xeon).", "the phases relaxed again in PBEsol, in our DFT code, with steps from PET-MAD (96 atoms): 67 s on 8 vCPUs (Intel Xeon).", "PBEsol relaxations and responses to fields and strains, for 1 phase, in our DFT code (96 atoms): 763 s on 16 vCPUs (Intel Xeon).", "the phases relaxed again in LDA, in our DFT code, with steps from PET-MAD (96 atoms): 32 s on 8 vCPUs (AMD EPYC).", "LDA relaxations and responses to fields and strains, for 1 phase, in our DFT code (96 atoms): 243 s on 16 vCPUs (AMD EPYC).", "HSE06 relaxations and responses to fields and strains, for 1 phase, in our DFT code (96 atoms): 9,274 s on 16 vCPUs (Intel Xeon)."]}